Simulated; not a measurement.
{"formula": "Ti3AlC2", "space_group": "P6_3/mmc", "property": "sound speeds, the Debye temperature, and rough estimates of the thermal conductivity", "method": {"name": "Christoffel's equation for sound, starting from the crystal as relaxed in BLYP", "program": "dft", "run_in": "BLYP", "by_quantity": ["Debye temperature, longitudinal speed of sound, transverse speed of sound: BLYP, from the elastic constants"], "in_general": "The elastic constants, from strained cells in the ground state's own method, give the speeds and the Debye temperature. Cahill's model gives the conductivity of a glass, and Slack's formula a rough one for the crystal, with no scattering calculated and the anharmonicity guessed from Poisson's ratio. In our test on 51 measured crystals, with r²SCAN's elastic constants, Slack's was typically off by a factor of 2.6, either way. The ground state's own program gives the stresses. Our own scripts fit the elastic constants to them, and apply the published formulas."}, "values": {"longitudinal_sound_speed_of_a_polycrystal_in_km/s": 8.51, "shear_sound_speed_of_a_polycrystal_in_km/s": 5.29, "Debye_mean_of_the_sound_speeds_in_km/s": 5.82, "highest_sound_speed_in_any_direction_in_km/s": 8.9, "lowest_sound_speed_in_any_direction_in_km/s": 5.02, "acoustic_impedance_of_a_polycrystal_in_MRayl": 34.8, "Debye_temperature_from_the_elastic_constants_in_K": 734, "least_lattice_thermal_conductivity_at_300_K_by_Cahill's_model_in_W/(m_K)": 1.4, "lattice_thermal_conductivity_at_300_K_by_Slack's_formula_in_W/(m_K)": null}, "structure": {"cell": {"a": 3.118, "c": 18.791}, "sites": [["Ti", "2a", 0, 0, 0], ["Ti", "4f", "1/3", "2/3", 0.1269], ["Al", "2b", 0, 0, 0.25], ["C", "4f", "1/3", "2/3", 0.5699]], "relaxed_in": "BLYP", "starting_structure": "a calculated one from the Materials Project"}, "notes_on_the_results": {"notes": ["Sound, from the elastic constants by the DFT code's BLYP: in a polycrystal 8.51 km/s lengthwise and 5.29 in shear, from a bulk modulus of 143 GPa, a shear modulus of 114 GPa and a density of 4.09 g/cm³. Its acoustic impedance is 34.8 MRayl.", "The three waves' speeds in km/s are 8.90, 5.58 and 5.02 along a; 8.08, 5.02 and 5.02 along c. Over all directions they range from 5.02 to 8.90.", "Debye temperature: 734 K, from a mean speed of 5.82 km/s, which is over the single crystal's directions and weights the slowest waves most.", "Cahill's model gives 1.40 W/(m K) at 300 K for the conductivity that its lattice would have as a glass, which is roughly the least that it could have.", "In BLYP it is a metal, whose electrons carry and scatter heat, so Slack's estimate is left out."]}, "run_times": {"this_calculation": ["BLYP relaxation in a fixed cell for the elastic constants, 4 runs (12 atoms, 1,936 k-points): from 14 s (4 steps) to 62 s (5 steps) on 16 vCPUs (AMD EPYC), summing to 2.4 min."]}}